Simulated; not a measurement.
{"title": "Selective deposition: SiH₂I₂ [diiodosilane] on a layer of the inhibitor aniline on bare TiN(100)", "layer": {"each_molecule_binds_by": "aniline → C₆H₆N* + ½ H₂", "molecules_in_the_full_cell": 8, "molecules_per_nm2": 4.5, "note": "The layer is taken as given here, whether or not it would form and last at a process's temperature."}, "notation": "A star marks what is bound to the surface, and an inhibitor's group is written as its formula in square brackets.", "series": [{"series": "Selective deposition: SiH₂I₂ [diiodosilane] on a layer of aniline on each surface", "what_changes": "the surface"}, {"series": "Selective deposition: each precursor on a layer of aniline on bare TiN(100)", "what_changes": "the precursor"}, {"series": "Selective deposition: SiH₂I₂ [diiodosilane] on a layer of each inhibitor on bare TiN(100)", "what_changes": "the inhibitor"}], "method": {"slab": "The slab was cut from the bulk crystal, with 4 atomic layers. The lowest 2 are held at the bulk's places. Its pattern was then repeated in a wider cell. Learned potentials proposed the layer's packing. For this record DFT relaxed all but the 80 held atoms of the slab's 264 (Ti₈₀C₄₈H₄₈N₈₈), in a periodic cell of 13.36 by 13.36 Å at 90° (1.78 nm²) that is 30 Å high. Those atoms and that height are the full layer's.", "dft": "Plane-wave PAW DFT, with a cutoff of 510 eV (around which the plane waves fade out), a 2×2 mesh of k-points shifted from Γ by 0.5 and 0.5 of a step, Gaussian smearing of 0.2 eV and a dipole correction. Each gas is one molecule in a box, at the same cutoff. Structures were converged on r²SCAN+rVV10's own forces, to 0.05 eV/Å, or at worst 0.1, unless a doubt says otherwise, by our optimiser, in which a learned potential only chooses the next point. Each energy is then a single point with a search for lower electronic states, magnetic ones included. The values in optB88-vdW and rev-vdW-DF2 are such single points on r²SCAN+rVV10's structures, and not those methods' own minima or saddles.", "search": "The structures were proposed by the potential PET-MAD (PET-MAD-S 1.6, learned from r²SCAN without spin), with D3(BJ) added. For binding, the whole precursor was dropped on the layer from up to 40 starts, and the lowest were briefly annealed with the layer. A reaction's own start counts as bound too, unless the potential's way in to it has a hump that would hinder it. A lower start behind such a hump is noted, or listed as a reaction if it binds by over 1.8 eV. Each search's energies count from the lowest, in DFT, of a few forms of the layer alone, among them any lower one that it had itself made. These reactions were searched, unless a note says otherwise: the sort that is fastest on the clean face and up to two others, at the roomiest places that the layer leaves, and the likeliest of a few sorts of attack on the inhibitor. For each, the precursor was lowered into the layer from up to 40 starts, held with its bonds half made, and annealed. The lowest structures were climbed to saddles, or scanned along those bonds. Where the top was low, the precursor was also drawn back out by stages, to look for a higher point on its way in. DFT then converged the best path's top and its products, but didn't follow the path between them. A saddle has a negative curvature in DFT along the reacting bonds, and may have soft unstable motions besides. Where none was reached, the top is a structure that springs held, without the springs' energy, which can lie above or below the true saddle. Where the way in has a top too, the values are for the one whose free energy at 500 K is estimated to be higher, and each rate takes whichever is higher by its own method and temperature. A second learned potential also annealed some of the best structures, and its structure is used where DFT found that clearly lower. A lower pose or path, or another reaction altogether, may exist.", "states": "All of these are r²SCAN+rVV10's, unless a key names another method. An atom's number is its place in the cell, and a bonded neighbour is any atom within about 1.3 times the sum of the covalent radii, which at a saddle can be a mere contact. Energies count from the surface before the step, with any arriving gas far away. The dipole is the whole cell's, and is positive where its positive end is on top. The room above a site is the mean distance to the inhibitors' nearest heavy atom from points 1.5, 3 and 4.5 Å above it, each counted up to 6 Å. Positions are those of the precursor and the atoms that hold it, with the vacuum along +z.", "rates": "Rates are by transition-state theory, from each named method's energies on r²SCAN+rVV10's structures, with a value for each temperature. The spread is the range of the methods' logarithms. rev-vdW-DF2 and optB88-vdW are close kin, so their agreement shows little. Gases are ideal, with their translation, rigid rotation, symmetry number and spin. Vibrations from the clean face are r²SCAN+rVV10's harmonic ones for the same sort of state without the inhibitor, so they leave out any entropy that crowding takes. Estimated vibrations come from a rule of ours, which turns a gas's rigid motions into soft vibrations and is fitted to calculated ones, so their prefactors are only typical ones. On 919 calculated states, most of them outside that fit, it misses the free energy's thermal part by 12% on average (about 13-fold in a rate at 280 °C), and by far more with bulky ligands, so it's shifted to match a like calculated state where there is one. Every site is taken to cover 0.2 nm², to match the calculated one, to ignore its neighbours and to trap each molecule that strikes it while it's empty. Desorption follows from that by detailed balance. “At once” marks a constant over kT/h, about 10¹³ s⁻¹, where this theory fails and no spread is given. A reaction's rate is how fast an unreacted site is converted for good, if that were its only reaction. A product can fall back until its by-product leaves, or until a further step uses it up, which is assumed to take a second. Only the time that a site spends unreacted is counted, so a rate can exceed that step's. The rate includes the wait for a molecule, so it can't exceed the collisions, and methods that all reach that limit may still differ on the barrier. Tunnelling, other conformers and a weakly bound molecule's free gliding are left out, so the spread isn't the whole error. These are single steps on an ideal face, and not rates of growth."}, "known_errors": ["This method's transition states missed our check against measurements: r²SCAN+rVV10 put 18 of 19, mostly of small molecules on silicon and metals, lower against the gas than experiments do, and was off by 0.38 eV on average (76% of their mean size, or 3.7 decades in a rate at 250 °C), and rev-vdW-DF2 by 0.30 eV (59%). A second check judged r²SCAN+rVV10's mean errors by pass marks that we fixed beforehand. Its measurements are mostly of small molecules, and its desorptions mostly of weakly bound ones, near 200 K. The 55 free-energy barriers to desorption from metals were 22% off, mostly too high, which passes, but is no better than guessing one value for all (rev-vdW-DF2 was 30% off, mostly too low, and misses). Without Au and Ag r²SCAN+rVV10's error is 32%, which would miss. The 31 on bare oxides and graphite were 18% off, which passes (rev-vdW-DF2 was 29% off, and misses). The 20 prefactors of desorption were 1.5 decades off, mostly too high, which only just passes, but is no better than guessing one value for all. The 16 free-energy barriers to a first reaction on metals were 26% off, mostly too low, which misses (rev-vdW-DF2 was 26% off, mostly too low, and misses). The 14 free-energy barriers to a layer's decomposition on metals were 51% off, mostly too high, which misses, and is no better than guessing one value for all (rev-vdW-DF2 was 50% off, and misses). The worst was four times too high, in a perfect layer that left its fragments no free site, and 3 more layers gave no value. The 10 chances that a precursor reacts at a collision were 4.2 decades off, too high in 8, which misses, and is no better than guessing one value for all (rev-vdW-DF2 was 4.0 decades off, too high in 8, and misses). About half of those references are our estimates from the dose that saturates a face, whereas the calculation is for its best site. The 12 chances that H₂ or CH₄ reacts at a collision with a metal were 1.6 decades off, too high in 12, which passes (rev-vdW-DF2 was 1.0 decades off, too high in 10, and passes). The 43 full layers' densities were 27% off, which misses. On metals the outcome was right for 42 of 43 molecules that react on heating, and 18 of 27 that leave whole, which misses. Another 5 of its slowest cases hadn't ended. No rate was checked for a precursor of Mo, Ru or Hf, on a native oxide, or for any precursor on a layer.", "The layer is one packing in a small periodic cell, on an ideal slab, and a missing molecule repeats in every cell. A real layer has a range of gaps, and boundaries and dirt, and can spread aside to make room. A co-reactant can also change it, as by hydrolysing a silane's remaining ligands. So these numbers don't say whether a real film grows. No barrier in a layer has been checked against a measurement.", "Forty cases on layers were searched again, from another seed and with twice the effort. In r²SCAN+rVV10, 76 bound states moved by 0.06 eV on average (5% of the binding), and three were lower by 0.2 to 0.9 eV. 126 reactions' tops moved by 0.15 eV (13% of their mean distance from the gas's level): 12 were lower by 0.2 to 1.3 eV, and 14 higher by 0.2 to 1.0. So the fastest rate at 250 °C moved over a hundredfold on 17 of 75 faces. Both searches share their potentials and their rules for sites, and can miss the same path.", "Outside the rates, energies are electronic ones, extrapolated to no smearing, with no zero-point, thermal or entropy terms and no spin–orbit coupling. They hold for this slab and coverage, and the slab's size wasn't varied for this case.", "These are calculated steps on ideal slabs, and no forecast of whether or where a film grows, even where the methods agree. A rule that we built on such steps called 22 of 50 published cases of selective deposition rightly (44%), where always saying “no selectivity” gets 25."], "on_the_full_layer": {"the_layer_alone": {"room_above_the_roomiest_site_Å": 2.5, "work_function_eV": 3.66, "dipole_e_Å": -1.15}, "binding": {"value": {"quantity": "adsorption energy of the whole precursor, which is negative where it binds", "eV": {"r²SCAN+rVV10": -0.36, "optB88-vdW": -0.46, "rev-vdW-DF2": -0.32}, "agreement": "The slab's 3 methods with dispersion agree on the sign, and span 0.14 eV, or 39% of r²SCAN+rVV10's value."}, "held_by": "no bond or hydrogen bond, going by distances", "shortest_distances_Å": {"its Si to an inhibitor's H": 2.92}, "height_of_its_Si_above_the_undisturbed_layer's_highest_heavy_atom_Å": 2.4, "bader_charge_of_the_bound_molecule_e": 0.01}, "reactions": [{"sort": "scission of its Si–I bond", "equation": "SiH₂I₂ → SiH₂I* + I*"}, {"sort": "an attack at the N that anchors the inhibitor, with a ligand going to the face's Ti", "equation": "[C₆H₆N]* + SiH₂I₂ → I* + [C₆H₆N]SiH₂I", "outcome": "Its products didn't keep their bonds as DFT relaxed them."}], "rates": {"celsius": [250, 400, 550], "gas_pressure_Pa": 10, "log10_collisions_with_a_site_per_second": [4.1, 4.1, 4.0], "the_whole_molecule": {"vibrations": "estimated", "entropy_of_adsorption_J_per_mol_K_at_400_C_and_1_bar": -172, "desorption": {"log10_rate_constant_per_second": {"r²SCAN+rVV10": ["at once", "at once", "at once"], "rev-vdW-DF2": ["at once", "at once", "at once"], "optB88-vdW": ["at once", "at once", "at once"]}}, "log10_share_of_sites_taken_if_it_did_not_react": {"r²SCAN+rVV10": [-10.7, -11.2, -11.5], "rev-vdW-DF2": [-11.0, -11.5, -11.7], "optB88-vdW": [-9.7, -10.4, -10.9], "spread": [1.3, 1.1, 0.8]}}, "reactions": [{"equation": "SiH₂I₂ → SiH₂I* + I*"}]}}, "on_the_layer_with_one_molecule_missing": {"the_layer_alone": {"room_above_the_roomiest_site_Å": 2.6, "work_function_eV": 3.63, "dipole_e_Å": -1.11}, "binding": {"value": {"quantity": "adsorption energy of the whole precursor, which is negative where it binds", "eV": {"r²SCAN+rVV10": -0.77, "optB88-vdW": -0.9, "rev-vdW-DF2": -0.69}, "agreement": "The slab's 3 methods with dispersion agree on the sign, and span 0.21 eV, or 27% of r²SCAN+rVV10's value."}, "held_by": "bonding of its I to the face's Ti and hydrogen bonding of its I to an inhibitor's H", "shortest_distances_Å": {"its I to an inhibitor's H": 2.68, "its I to the face's Ti": 3.09}, "height_of_its_Si_above_the_undisturbed_layer's_highest_heavy_atom_Å": -2.4, "bader_charge_of_the_bound_molecule_e": 0.03}, "reactions": [{"sort": "scission of its Si–I bond", "equation": "SiH₂I₂ → SiH₂I* + I*", "outcome": "DFT converged a saddle. On the way in between the inhibitors, the potential found no hump that lay above both its own top of the reaction and a level 1.1 eV under the gas.", "doubts": ["Some of these results are doubtful; see the notes after them."], "values": [{"quantity": "energy of the saddle, from the layer and the gas apart", "eV": {"r²SCAN+rVV10": -0.37, "optB88-vdW": -0.49, "rev-vdW-DF2": -0.34}, "agreement": "The slab's 3 methods with dispersion agree on the sign, and span 0.15 eV, or 41% of r²SCAN+rVV10's value."}, {"quantity": "barrier, from the bound precursor to the saddle", "eV": {"r²SCAN+rVV10": 0.39, "optB88-vdW": 0.41, "rev-vdW-DF2": 0.35}, "agreement": "The slab's 3 methods with dispersion span 0.06 eV, or 15% of r²SCAN+rVV10's value."}, {"quantity": "reaction energy with all the products on the surface, from the layer and the gas apart", "eV": {"r²SCAN+rVV10": -0.72, "optB88-vdW": -0.83, "rev-vdW-DF2": -0.64}, "agreement": "The slab's 3 methods with dispersion agree on the sign, and span 0.19 eV, or 26% of r²SCAN+rVV10's value."}], "states": [{"state": "the reaction's top", "energy_eV": -0.37, "lengths_Å": {"Si252–I256": 2.78, "I256–Ti121": 2.97}, "height_of_its_Si_above_the_undisturbed_layer's_highest_heavy_atom_Å": -2.5, "bonded_neighbours_Å": {"Ti121": "N101 2.08, N156 2.10, N150 2.12, N157 2.13, N151 2.14, I256 2.97", "Si252": "H254 1.48, H253 1.50, I255 2.45, I256 2.78", "I256": "Si252 2.78, Ti121 2.97"}, "bader_charges_e": {"Ti121": 1.87, "Si252": 2.27, "I256": -0.5}, "work_function_eV": 3.58, "dipole_e_Å": -1.07}, {"state": "the products on the surface", "energy_eV": -0.72, "lengths_Å": {"Si252–I256": 3.99, "I256–Ti121": 2.82}, "height_of_its_Si_above_the_undisturbed_layer's_highest_heavy_atom_Å": -2.6, "bonded_neighbours_Å": {"Ti121": "N156 2.11, N101 2.12, N150 2.13, N157 2.13, N151 2.14, I256 2.82", "Si252": "H253 1.48, H254 1.50, C228 1.95, I255 2.43", "I256": "Ti121 2.82"}, "bader_charges_e": {"Ti121": 1.89, "Si252": 2.6, "I256": -0.59}, "work_function_eV": 3.55, "dipole_e_Å": -1.04}], "positions_Å": {"the reaction's top": "N101 0.00 0.01 10.25; Ti121 -0.03 -0.02 12.33; N150 -2.03 0.67 12.32; N151 0.66 2.00 12.34; N156 -0.68 -2.01 12.34; N157 2.01 -0.66 12.35; Si252 -2.09 -2.23 15.61; H253 -3.09 -1.61 14.69; H254 -1.05 -3.15 15.08; I255 -2.05 -1.92 18.05; I256 -0.53 0.04 15.25"}, "notes_on_the_results": {"doubts": ["Its saddle wasn't followed down to the reactants and the products."]}}, {"sort": "an attack at the N that anchors the inhibitor, with a ligand going to the face's Ti", "equation": "[C₆H₆N]* + SiH₂I₂ → I* + [C₆H₆N]SiH₂I*"}], "rates": {"celsius": [250, 400, 550], "gas_pressure_Pa": 10, "log10_collisions_with_a_site_per_second": [4.1, 4.1, 4.0], "the_whole_molecule": {"vibrations": "estimated", "entropy_of_adsorption_J_per_mol_K_at_400_C_and_1_bar": -170, "desorption": {"log10_prefactor_per_second_at_400_C": 16.7, "arrhenius_activation_energy_eV_at_400_C": {"r²SCAN+rVV10": 0.66, "rev-vdW-DF2": 0.59, "optB88-vdW": 0.79}, "log10_rate_constant_per_second": {"r²SCAN+rVV10": [10.3, 11.8, 12.7], "rev-vdW-DF2": [11.0, 12.3, 13.1], "optB88-vdW": [9.1, 10.8, 11.9], "spread": [1.9, 1.5, 1.2]}}, "log10_share_of_sites_taken_if_it_did_not_react": {"r²SCAN+rVV10": [-6.2, -7.7, -8.6], "rev-vdW-DF2": [-6.9, -8.3, -9.1], "optB88-vdW": [-4.9, -6.7, -7.8], "spread": [2.0, 1.6, 1.3]}}, "reactions": [{"equation": "SiH₂I₂ → SiH₂I* + I*", "note": "By r²SCAN+rVV10 at 250 °C its product mostly falls back, so its rate rests on the assumed further step, and would be higher if that is quicker, as when its parts move apart on the metal or one of them desorbs.", "vibrations": "from the clean face and estimated", "over_its_transition_state_from_the_bound_molecule": {"log10_prefactor_per_second_at_400_C": 13.3, "arrhenius_activation_energy_eV_at_400_C": {"r²SCAN+rVV10": 0.45, "rev-vdW-DF2": 0.41, "optB88-vdW": 0.47}, "log10_rate_constant_per_second": {"r²SCAN+rVV10": [9.0, 9.9, 10.5], "rev-vdW-DF2": [9.3, 10.2, 10.8], "optB88-vdW": [8.8, 9.8, 10.4], "spread": [0.5, 0.4, 0.4]}}, "log10_reverse_rate_constant_per_second": {"r²SCAN+rVV10": [9.4, 10.2, 10.8], "rev-vdW-DF2": [9.9, 10.6, 11.1], "optB88-vdW": [9.4, 10.3, 10.8], "spread": [0.5, 0.4, 0.3]}, "log10_rate_of_first_reaching_its_product_per_site_per_second": {"r²SCAN+rVV10": [2.7, 2.2, 1.9], "rev-vdW-DF2": [2.4, 1.9, 1.7], "optB88-vdW": [3.7, 3.0, 2.6], "spread": [1.3, 1.1, 0.9]}, "log10_rate_per_site_per_second_if_it_were_the_only_reaction": {"r²SCAN+rVV10": [-6.6, -8.0, -8.9], "rev-vdW-DF2": [-7.4, -8.7, -9.4], "optB88-vdW": [-5.6, -7.2, -8.2], "spread": [1.8, 1.5, 1.2]}}, {"equation": "[C₆H₆N]* + SiH₂I₂ → I* + [C₆H₆N]SiH₂I*, where the inhibitor's group is in square brackets", "note": "By r²SCAN+rVV10 at 250 °C its product mostly falls back, so its rate rests on the assumed further step, and would be higher if that is quicker.", "vibrations": "estimated", "over_its_transition_state_from_the_bound_molecule": {"log10_prefactor_per_second_at_400_C": 13.3, "log10_rate_constant_per_second": {"r²SCAN+rVV10": [0.7, 3.5, 5.3], "rev-vdW-DF2": [0.8, 3.5, 5.3], "optB88-vdW": [1.0, 3.7, 5.5], "spread": [0.3, 0.2, 0.2]}}, "log10_rate_per_site_per_second_if_it_were_the_only_reaction": {"r²SCAN+rVV10": [-9.3, -10.1, -10.6], "rev-vdW-DF2": [-10.4, -11.0, -11.3], "optB88-vdW": [-8.0, -9.1, -9.8], "spread": [2.4, 1.9, 1.5]}}]}}, "run_times": ["annealing of the layer with the learned potential PET-MAD and D3(BJ), 2 runs (251 to 264 atoms): 1,038 to 1,119 s each on 16 vCPUs (AMD EPYC, Intel Xeon).", "search for the precursor's poses on the layer with the learned potential PET-MAD and D3(BJ), 2 runs (256 to 269 atoms): 1,653 to 2,194 s each on 16 vCPUs (AMD EPYC, Intel Xeon).", "search for the precursor's reaction in the layer with the learned potential PET-MAD and D3(BJ), 4 runs (256 to 269 atoms): 5,542 to 10,248 s each on 16 vCPUs (AMD EPYC).", "r²SCAN+rVV10 relaxation of a molecule in the DFT code, with the learned potential PET-MAD choosing the steps (5 atoms): 16 s on 8 vCPUs (AMD EPYC).", "r²SCAN+rVV10 single point of a molecule in the DFT code, with a search for lower electronic states (5 atoms): 22 s on 8 vCPUs (AMD EPYC).", "r²SCAN+rVV10 relaxation, with the learned potential PET-MAD choosing the steps, 3 runs (269 atoms): 223 to 3,595 s each on 32 vCPUs (AMD EPYC, Intel Xeon).", "anneals by molecular dynamics, and relaxations with a learned potential, and not DFT, 7 runs (256 to 269 atoms): 89 to 191 s each on one shared H100.", "r²SCAN+rVV10 single point, with a search for lower electronic states, 6 runs (264 to 269 atoms): 702 to 1,963 s each on 32 vCPUs (AMD EPYC, Intel Xeon).", "r²SCAN+rVV10 relaxation, with the learned potential PET-MAD choosing the steps, 5 runs (251 to 264 atoms): 104 to 578 s each on 16 vCPUs (AMD EPYC, Intel Xeon).", "r²SCAN+rVV10 held relaxation, with the learned potential PET-MAD choosing the steps (269 atoms): 252 s on 32 vCPUs (Intel Xeon).", "r²SCAN+rVV10 search for a saddle in the DFT code, with the learned potential PET-MAD choosing the steps (269 atoms): 1,756 s on 32 vCPUs (Intel Xeon).", "rev-vdW-DF2 single point, with a search for lower electronic states, 6 runs (264 to 269 atoms): 203 to 517 s each on 32 vCPUs (AMD EPYC, Intel Xeon).", "optB88-vdW single point, with a search for lower electronic states, 6 runs (264 to 269 atoms): 362 to 1,275 s each on 32 vCPUs (AMD EPYC, Intel Xeon).", "rev-vdW-DF2 single point of a molecule in the DFT code, with a search for lower electronic states (5 atoms): 28 s on 8 vCPUs (AMD EPYC).", "optB88-vdW single point of a molecule in the DFT code, with a search for lower electronic states (5 atoms): 25 s on 8 vCPUs (AMD EPYC).", "r²SCAN+rVV10 single point, with a search for lower electronic states, 6 runs (251 to 256 atoms): 1,083 to 2,233 s each on 16 vCPUs (AMD EPYC, Intel Xeon).", "r²SCAN+rVV10 search for a saddle in the DFT code, with the learned potential PET-MAD choosing the steps, 3 runs (256 atoms): 1,717 to 5,307 s each on 16 vCPUs (AMD EPYC, Intel Xeon).", "rev-vdW-DF2 single point, with a search for lower electronic states, 6 runs (251 to 256 atoms): 310 to 843 s each on 16 vCPUs (AMD EPYC, Intel Xeon).", "optB88-vdW single point, with a search for lower electronic states, 6 runs (251 to 256 atoms): 660 to 1,586 s each on 16 vCPUs (AMD EPYC, Intel Xeon)."]}